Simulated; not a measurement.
{"formula": "RbSc(SeO3)2", "space_group": "P6_3mc", "property": "relaxed structure and ground state", "method": {"name": "B3LYP", "program": "dft", "in_general": "The crystal is relaxed with density functional theory in a plane-wave PAW code, using B3LYP, a hybrid functional that was fitted to molecules, with a fifth of exact exchange, with spin. DFT starts from a learned potential's guess (PET-MAD or PET-OMat) where that lies near the starting structure, and from the starting structure too where the guess goes far. A few collinear magnetic orders are tried wherever a moment survives, and the relaxation keeps the starting symmetry unless such an order lowers it. All this is at 0 K, for perfectly ordered crystals, without zero-point energy, spin–orbit coupling, a Hubbard U or long-range dispersion forces. Here r²SCAN relaxes each crystal first and searches its magnetic orders. B3LYP then relaxes it again on a coarser k-mesh, and its energy is corrected to the usual mesh by the change that r²SCAN shows between the two. In HSE06, where we tested it, that leaves an error of about 2 meV per atom in an insulator, and up to 20 in a metal. Where both functionals give a crystal no moments and a gap of over 0.15 eV, and r²SCAN shows that the coarser mesh displaces its structure, that is corrected in the same way."}, "structure": {"cell": {"a": 5.654, "c": 12.911}, "sites": [["Rb", "2b", "1/3", "2/3", 0], ["Sc", "2b", "1/3", "2/3", 0.3051], ["Se", "2a", 0, 0, 0.3399], ["Se", "2b", "1/3", "2/3", 0.6561], ["O", "6c", 0.1559, 0.8441, 0.3999], ["O", "6c", 0.4906, 0.5094, 0.711]], "relaxed_in": "B3LYP", "starting_structure": "a measured one from the Crystallography Open Database", "before_relaxation": {"space_group": "P6_3mc", "cell": {"a": 5.593, "c": 12.233}, "sites": [["Rb", "2b", "1/3", "2/3", 0], ["Sc", "2b", "1/3", "2/3", 0.31], ["Se", "2a", 0, 0, 0.346], ["Se", "2b", "1/3", "2/3", 0.6551], ["O", "6c", 0.1559, 0.8441, 0.4097], ["O", "6c", 0.4894, 0.5106, 0.7129]]}}, "values": {"volume_Å3_per_atom": 17.87, "density_g_per_cm3": 3.57, "formation_energy_eV_per_atom": -1.858, "band_gap_eV": 6.19, "least_direct_gap_eV": 6.21, "magnetic_order": "none"}, "measured": ["Measured at 298 K: a = 5.593 Å and c = 12.233 Å (Song and Ok, Inorganic Chemistry, 2015; COD 4342920). The relaxed volume is 7.9% larger. In the measured cell, the relaxed fractional coordinates put every atom within 0.07 Å of its measured place."], "notes_on_the_results": {"notes": ["Relaxed RbSc(SeO₃)₂: space group P6_3mc, 20 atoms in the primitive cell, 17.87 Å³ per atom, 3.57 g/cm³", "Neighbours: Rb has 9 O (6 at 3.11 and 3 at 3.22 Å). Sc has 6 O (3 at 2.11 and 3 at 2.13 Å) [ScO₆ octahedron]. Se1 has 3 O at 1.71 Å [SeO₃ trigonal pyramid]. Se2 has 3 O at 1.70 Å [SeO₃ trigonal pyramid]. O1 has 1 Se at 1.71 Å, 1 Sc at 2.13 Å (Se–O–Sc 118°) and 2 Rb at 3.11 Å. O2 has 1 Se at 1.70 Å, 1 Sc at 2.11 Å (Se–O–Sc 170°) and 1 Rb at 3.22 Å. The shortest Rb–Sc distance is 3.94 Å.", "Formation energy: −1.858 eV per atom, from bcc Rb (space group Im-3m), hcp Sc (space group P6_3/mmc, ferromagnetic in the lowest state that our search found in B3LYP, unlike the real metal), trigonal Se (space group P3_121) and O₂ molecules.", "Magnetism: no moments.", "r²SCAN had relaxed the crystal to 16.78 Å³ per atom.", "Band gap (B3LYP): 6.19 eV, indirect, from a point near k = (0.12, 0.04, 0) to Γ. At their nearest, the two edges' k-points lie 0.19 Å⁻¹ apart. The least direct gap is 6.21 eV, at Γ. On this structure r²SCAN's gap is 4.69 eV, and its least direct gap is 4.71 eV. Here k is in the reciprocal axes of the conventional cell."]}, "run_times": {"this_calculation": ["r²SCAN single point, 4 runs (20 atoms): from 12 s to 20 s (both of those: 147 k-points) on 4 vCPUs, summing to 58 s.", "r²SCAN relaxation (20 atoms, 32 k-points, 5 steps): 11 s on 4 vCPUs (AMD EPYC).", "B3LYP relaxation (20 atoms, 18 k-points, 7 steps): 63 s on 16 vCPUs (AMD EPYC).", "r²SCAN single point with band energies (20 atoms, 32 k-points, bands at 37 k-points): 11 s on 16 vCPUs (AMD EPYC).", "r²SCAN single point with band energies (20 atoms, 32 k-points, bands at 13 k-points): 50 s on 4 vCPUs (Intel Xeon).", "B3LYP single point with band energies (20 atoms, 32 k-points, bands at 1 k-point): 37 s on 16 vCPUs (AMD EPYC).", "Together these used 38 vCPU-minutes."]}}